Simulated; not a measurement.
{"formula": "CdZn2PBr3", "space_group": "Pm", "property": "band gap", "method": {"name": "HSE06, without phonons or spin–orbit coupling, but for the values that name the coupling", "program": "dft", "known_error": "In our tests on 150 semiconductors to which it gave 1 to 4 eV, HSE06 missed the measured gap by 0.3 eV on average, and was up to about 1 eV too narrow in ionic ones."}, "structure": {"cell": {"a": 6.806, "b": 4.045, "c": 6.862, "beta": 90.08}, "sites": [["Cd", "1a", 0, 0, 0], ["Zn", "1a", 0.4774, 0, 0.7283], ["Zn", "1b", 0.4468, 0.5, 0.1641], ["P", "1a", 0.3593, 0, 0.0375], ["Br", "1a", 0.8251, 0, 0.6577], ["Br", "1b", 0.3486, 0.5, 0.5333], ["Br", "1b", 0.8245, 0.5, 0.2015]], "relaxed_in": "r²SCAN+rVV10", "starting_structure": "a calculated one, made by putting other elements into a structure from the Materials Project or the Crystallography Open Database and relaxing it with the learned potential PET-OMat"}, "values": {"band_gap_eV": 2.62, "gap_type": "direct", "valence_top_at": "Γ", "conduction_bottom_at": "Γ", "least_direct_gap_eV": 2.62, "band_gap_with_spin_orbit_eV": 2.61}, "ground_state": {"method": "r²SCAN+rVV10", "program": "dft", "energy_above_hull_meV_per_atom": 24, "band_gap_eV": 2.04, "magnetic_order": "none"}, "notes_on_the_results": {"notes": ["The gap with spin–orbit coupling is HSE06's, less the 0.01 eV that the coupling takes from the gap in r²SCAN on this structure."]}, "run_times": {"this_property": ["HSE06 single point with band energies (7 atoms, 54 k-points, bands at 3 k-points): 24 s on 16 vCPUs (Intel Xeon).", "r²SCAN single point, 2 runs (7 atoms): 5 s (48 k-points) and 12 s (192 k-points) on 4 vCPUs (AMD EPYC).", "r²SCAN single point with band energies, 2 runs (7 atoms, 48 k-points): 11 s (bands at 17 k-points) and 16 s (bands at 104 k-points) on 4 vCPUs (Intel Xeon).", "r²SCAN+SOC single point with band energies (7 atoms, 48 k-points, with a search for the band edges over many further k-points): 39 s on 16 vCPUs (Intel Xeon).", "Together these used 20 vCPU-minutes.", "Of these, the runs added for a study of the band edges with spin–orbit coupling (methods run: r²SCAN, r²SCAN+SOC) used 13 vCPU-minutes.", "A calculation may also rest on runs that weren't added for it."]}}